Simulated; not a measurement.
{"formula": "Ag2PbMnF8", "space_group": "P2/m", "property": "electric field gradients and quadrupole couplings", "method": {"name": "r²SCAN+U (U = 1.7 eV on Mn)", "program": "dft", "known_error": "In our tests on 74 crystals, none a known magnet or with a U, 83 quadrupole couplings lay typically 10% from the measured ones, but small ones can be far off, and in four salts with nearly degenerate d orbitals Fe's Mössbauer splittings were mostly 1.6 to 3 times too large."}, "notes": ["The gradients are for atoms at rest. Vzz is the tensor's principal value of largest size. A coupling is the size of eQVzz/h, for the isotope's tabulated quadrupole moment Q (Stone, IAEA, INDC(NDS)-0833, 2021). A site's number counts its element's sites in the structure's order.", "Spin–orbit coupling is left out, which can move the gradients at and beside Pb. In our tests it moved some heavy elements' by next to nothing, and Bi's in Bi₂Se₃ by over half.", "We haven't compared a gradient at Pb with measurement, so the known error doesn't cover it.", "The gradients are those of the magnetic state, whose order, uneven filling of the orbitals or slight distortion can give a site a gradient or an asymmetry that the structure's symmetry forbids. Where it makes a site's atoms differ, the largest is given. An NQR line leaves out the hyperfine field of that order, which would split it.", "The remaining notes are on the crystal's structure and ground state.", "In our tests on five chlorides and bromides, the gap in r²SCAN with a U was up to 1.5 eV too narrow. We have tested no fluoride, whose gap may be several eV too narrow.", "r²SCAN+U can choose the wrong magnetic order, or give one to a crystal that really has none."], "values": {"sites": {"Ag": {"Vzz_1e21_V_per_m2": 9.9, "asymmetry": 0.0}, "Pb": {"Vzz_1e21_V_per_m2": -20.4, "asymmetry": 0.41}, "Mn": {"Vzz_1e21_V_per_m2": -2.66, "asymmetry": 0.58, "Vzz_axis": "towards a neighbouring F", "isotope": "55Mn", "quadrupole_coupling_size_MHz": 21.2, "highest_NQR_line_MHz": 6.02}, "F1": {"Vzz_1e21_V_per_m2": -2.38, "asymmetry": 0.27}, "F2": {"Vzz_1e21_V_per_m2": 13.9, "asymmetry": 0.24}, "F3": {"Vzz_1e21_V_per_m2": 13.0, "asymmetry": 0.33}}}, "structure": {"cell": {"a": 4.392, "b": 7.304, "c": 5.489, "beta": 95.32}, "sites": [["Ag", "2i", 0, 0.2604, 0], ["Pb", "1g", 0.5, 0, 0.5], ["Mn", "1h", 0.5, 0.5, 0.5], ["F", "2m", 0.0001, 0, 0.7445], ["F", "2n", 0.1535, 0.5, 0.2938], ["F", "4o", 0.3697, 0.3158, 0.6931]], "relaxed_in": "r²SCAN+U (U = 1.7 eV on Mn)", "starting_structure": "a calculated one from the Alexandria database"}, "ground_state": {"method": "r²SCAN+U", "program": "dft", "energy_above_hull_meV_per_atom": 46, "magnetic_order": "antiferromagnetic"}, "notes_on_the_results": {"notes": ["By Löwdin's projections, Mn's d orbitals hold 4.77 electrons, and dxy + dx²−y² − (dxz + dyz)/2 − dz² is −0.02, with z along the axis of Vzz. These counts move charge from anions to cations, so they compare only between sites with like neighbours, and to about 0.03 electron. A positive imbalance makes Vzz more positive, but uneven p orbitals, which aren't counted, often outweigh it.", "The remaining notes are on the crystal's structure and ground state.", "The crystal's relaxation began in space group P-1 with 12 atoms in the primitive cell, and ended within 0.03 Å of the higher symmetry of space group P2/m."]}, "run_times": {"this_property": ["r²SCAN+U single point with electric field gradients (24 atoms, 120 k-points, spin-polarised): 53 s on 16 vCPUs (Intel Xeon).", "r²SCAN+U single point (24 atoms, 120 k-points, spin-polarised): 71 s on 16 vCPUs (Intel Xeon).", "Together these used 33 vCPU-minutes."]}}